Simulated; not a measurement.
{"material": "P6₃/mcm Ta₅N₆(10-10) on Im-3m K(100)", "family": "joints between two conductors", "design": {"substrate": "K", "film": "Ta5N6", "fit": 1}, "method": "One abrupt interface between two stoichiometric slabs in vacuum, at 0 K, with the film strained to the substrate. Indices are on the axes of each space group's standard setting. Each crystal was relaxed beforehand in r²SCAN+rVV10 in VASP. The learned potential PET-MAD ranked its faces and endings, and with D3 chose the arrangement, and but for magnetic metals and some other magnets set the film's thinning and inner displacements and each slab's far face, which DFT holds as they are. r²SCAN+rVV10 in our DFT code (PAW, 480 eV, dipole correction) relaxed up to 6 Å on each side of the interface, and the same atoms of each slab alone, for up to three pairs of endings. The values are those of the pair with the highest work of separation less the cost of its two cuts, which is the potential's less what the bare slabs gain in DFT.", "check_against_measurements": {"summary": "The works were compared with published values for 30 pairs. The 6 pairs of solid elements, whose values rest on estimated surface energies, were 0.27 J/m² off (root mean square), but the 24 of a metal on a carbide, nitride or boride, mostly measured as liquid drops and then raised by 28% (the median by which the solid metals' calculated surface energies exceed their liquids' measured surface tensions), were 1.3 J/m² too high on average, and their differences hardly beat predicting none (1.15 against 1.26 J/m²). The work functions of 41 faces, nearly all of elements, were 0.31 eV off, and 0.11 eV too low on average. Works between other compounds, and the distance, are unchecked. About a fifth of the library was added after this comparison: most of its magnets, ordered alloys and semimetals, every crystal of over 24 atoms, and those with Pr, Nd or a noble gas.", "properties": {"work of separation": {"bar": "missed, with an error in a change of 1.18 J/m², against a bar of 0.45 and 1.44 for predicting no change", "least_change_taken_as_resolved": "1.45 J/m²"}, "contact potential": {"bar": "missed, with an error in a change of 0.41 eV, against a bar of 0.30 and 0.82 for predicting no change", "least_change_taken_as_resolved": "0.45 eV"}}}, "warnings": ["Nothing tests how far the two crystals would react in time, or whether this interface could be grown. Other faces, endings or oxygen contents can give very different values."], "substrate": {"formula": "K", "space_group": "Im-3m", "lattice_lengths_A": [5.304, 5.304, 5.304], "face": "(100)", "cells_in_the_ending": 1, "outer_planes_before_relaxing": "K, K at 2.7 Å", "bare_work_function_eV": 2.18}, "film": {"formula": "Ta5N6", "space_group": "P6_3/mcm", "lattice_lengths_A": [5.175, 5.175, 10.404], "face": "(10-10)", "cells_in_the_ending": 1, "outer_planes_before_relaxing": "Ta₂N₄, Ta₄N₄ at 1.5 Å, Ta₄N₄ at 3.0 Å", "on_the_relaxed_bare_face": "each element's outermost atom lies at a depth of 0.0 Å for N and 0.1 Å for Ta", "note": "The lattice lengths are the unstrained crystal's, and the bare levels the strained film's.", "bare_work_function_eV": 4.23}, "fit": "1 cell of Ta₅N₆(10-10) on 2 of K(100), with [1-210] along [001], in 56.3 Å² and 76 atoms; the film is strained by +2.5% and +2.0% in the plane and −1.3% along its normal", "values": {"work_of_separation_J_per_m2": 1.39, "shortest_distance_across_A": 2.62, "contact_potential_eV": 2.04}, "standard_errors": {"work_of_separation_J_per_m2": 0.06, "contact_potential_eV": 0.07, "shortest_distance_across_A": 0.02}, "definitions": {"work_of_separation_J_per_m2": "The energy to part the interface into two relaxed slabs, with the film still strained.", "shortest_distance_across_A": "The shortest distance between an atom of the substrate and one of the film.", "contact_potential_eV": "The film's work function less the substrate's, on the bare faces that join.", "standard_errors": "Rough allowances for tied endings, a field in a slab, charge in r²SCAN's bands or a semimetal's gap on the k-mesh. They aren't statistical, and leave out the method's own error."}, "search": ["the learned potential PET-MAD, with D3's dispersion, relaxed 30 placings of 3 pairs of endings, and has a work of separation of 1.27 J/m² for this one", "Ta₅N₆ ends, before relaxing and in one cell of its face, in Ta₂N₄, Ta₄N₄ at 1.5 Å, Ta₄N₄ at 3.0 Å"], "other_endings": ["in the same DFT with Ta₅N₆ ending in TaN₂, Ta₄N₄ at 1.5 Å, Ta₄N₄ at 3.0 Å (the cut goes through a plane of Ta₂N₄, and leaves it partly filled, with TaN₂), which ranks 0.07 J/m² behind: contact potential +1.91 eV and work of separation 1.28 J/m², with a bare work function of 4.09 eV for Ta₅N₆ and N–K nearest across (its joined cell's furthest atom, of K, moved 1.29 Å; less sure, for a rearranged joined cell)", "in the same DFT with Ta₅N₆ ending in Ta₄N₄, Ta₄N₄ at 1.5 Å, which ranks 0.10 J/m² behind: contact potential +1.85 eV and work of separation 1.35 J/m², with a bare work function of 4.03 eV for Ta₅N₆ and N–K nearest across (its joined cell's furthest atom, of K, moved 3.44 Å; less sure, for a rearranged joined cell)", "another pair of endings ties with the first, in this ranking or in the potential's alone, so its values could have come first"], "bonding": "shortest distance across 2.62 Å (N–K, the film's atom first); contacts within 1.17 times their covalent radii and 0.7 Å of both atoms' shortest: N–K 21.3 per nm² at 2.62–3.11 Å, Ta–K 3.6 per nm² at 3.36–3.37 Å", "structure": {"cell_A": [[5.304, 0.0, 0.0], [0.0, 10.608, 0.0], [0.0, 0.0, 38.4]], "symbols": "K K K K K K K K K K Ta Ta Ta Ta N N N N N N N N Ta Ta Ta Ta Ta Ta N N N N Ta Ta Ta Ta N N N N N N N N Ta Ta Ta Ta Ta Ta N N N N Ta Ta Ta Ta N N N N N N N N Ta Ta Ta Ta Ta Ta N N N N", "substrate_atoms": 10, "positions_from_the_learned_potential_A": [[0.0, 10.61, 7.67], [2.65, 2.65, 10.32], [0.0, 0.0, 12.97], [2.82, 2.66, 15.51], [5.3, 0.01, 17.77], [0.0, 5.3, 7.67], [2.65, 7.95, 10.32], [0.0, 5.3, 12.97], [2.53, 7.96, 15.5], [5.3, 5.33, 17.77], [3.15, 7.98, 30.64], [2.14, 2.68, 30.64], [0.0, 5.32, 30.52], [5.3, 0.02, 30.51], [3.65, 1.26, 30.73], [1.66, 6.56, 30.72], [3.65, 4.08, 30.73], [1.65, 9.39, 30.73], [4.37, 9.33, 29.31], [0.93, 4.03, 29.3], [4.37, 6.61, 29.32], [0.93, 1.31, 29.32], [2.65, 5.32, 29.26], [2.65, 0.02, 29.26], [4.52, 2.67, 29.27], [0.77, 7.97, 29.27], [3.54, 7.97, 27.78], [1.76, 2.67, 27.78], [3.51, 1.33, 27.78], [1.79, 9.31, 27.78], [1.79, 6.63, 27.78], [3.51, 4.01, 27.78], [0.84, 7.97, 26.37], [4.46, 2.67, 26.37], [2.65, 5.32, 26.32], [2.64, 0.02, 26.33], [0.92, 1.31, 26.29], [4.37, 6.62, 26.28], [0.92, 4.02, 26.28], [4.37, 9.33, 26.28], [1.72, 9.33, 24.89], [3.57, 4.03, 24.89], [1.72, 6.62, 24.89], [3.57, 1.31, 24.89], [5.3, 5.32, 24.85], [5.3, 0.02, 24.85], [1.8, 2.67, 24.81], [3.5, 7.97, 24.81], [0.89, 7.97, 23.38], [4.4, 2.67, 23.38], [0.86, 1.31, 23.38], [4.44, 9.32, 23.38], [4.44, 6.62, 23.38], [0.86, 4.02, 23.37], [3.46, 7.97, 21.97], [1.84, 2.66, 21.97], [5.3, 5.32, 21.9], [5.3, 0.02, 21.9], [3.6, 1.33, 21.88], [1.69, 6.63, 21.88], [3.6, 4.01, 21.88], [1.69, 9.31, 21.88], [4.38, 9.34, 20.42], [0.91, 4.04, 20.41], [4.38, 6.6, 20.42], [0.91, 1.3, 20.41], [2.65, 5.31, 20.35], [2.65, 0.02, 20.35], [4.48, 2.67, 20.38], [0.82, 7.97, 20.38], [3.35, 7.97, 19.09], [1.94, 2.67, 19.09], [3.37, 1.33, 19.05], [1.92, 9.31, 19.05], [1.92, 6.64, 19.05], [3.37, 4.0, 19.05]], "relaxed_positions_A": [[0.0, 10.61, 7.67], [2.65, 2.65, 10.32], [0.0, 0.0, 12.97], [3.63, 2.66, 16.22], [5.3, 0.01, 17.83], [0.0, 5.3, 7.67], [2.65, 7.95, 10.32], [0.0, 5.3, 12.97], [1.71, 7.97, 16.19], [5.3, 5.32, 17.83], [3.15, 7.97, 30.62], [2.14, 2.67, 30.63], [0.01, 5.31, 30.5], [5.3, 0.01, 30.49], [3.65, 1.25, 30.71], [1.66, 6.56, 30.71], [3.65, 4.08, 30.71], [1.65, 9.38, 30.71], [4.37, 9.33, 29.29], [0.93, 4.03, 29.29], [4.37, 6.61, 29.3], [0.93, 1.31, 29.3], [2.66, 5.31, 29.25], [2.65, 0.02, 29.25], [4.53, 2.67, 29.25], [0.77, 7.97, 29.25], [3.54, 7.97, 27.76], [1.76, 2.67, 27.76], [3.51, 1.33, 27.76], [1.79, 9.31, 27.76], [1.79, 6.63, 27.76], [3.51, 4.01, 27.76], [0.84, 7.97, 26.35], [4.46, 2.67, 26.35], [2.65, 5.32, 26.31], [2.65, 0.02, 26.31], [0.92, 1.31, 26.27], [4.37, 6.61, 26.27], [0.93, 4.02, 26.27], [4.37, 9.33, 26.27], [1.72, 9.32, 24.87], [3.57, 4.02, 24.87], [1.72, 6.61, 24.87], [3.57, 1.31, 24.87], [5.3, 5.32, 24.84], [5.3, 0.01, 24.84], [1.8, 2.67, 24.79], [3.5, 7.97, 24.79], [0.91, 7.97, 23.35], [4.39, 2.67, 23.35], [0.83, 1.31, 23.36], [4.47, 9.33, 23.36], [4.47, 6.61, 23.36], [0.83, 4.02, 23.36], [3.5, 7.97, 21.95], [1.8, 2.67, 21.95], [5.3, 5.32, 21.84], [5.3, 0.01, 21.84], [3.6, 1.33, 21.83], [1.7, 6.63, 21.83], [3.6, 4.0, 21.83], [1.7, 9.31, 21.83], [4.39, 9.37, 20.42], [0.91, 4.06, 20.42], [4.39, 6.57, 20.42], [0.91, 1.27, 20.42], [2.65, 5.32, 20.33], [2.65, 0.01, 20.33], [4.5, 2.67, 20.32], [0.8, 7.97, 20.32], [3.4, 7.97, 19.11], [1.9, 2.67, 19.11], [3.37, 1.34, 19.0], [1.93, 9.29, 19.0], [1.93, 6.65, 19.0], [3.37, 3.99, 19.0]], "largest_force_eV_per_A": 0.067}, "run_times": ["structure search with the learned potential PET-MAD and D3 (76 atoms): 220 s on 16 vCPUs (AMD EPYC).", "r²SCAN+rVV10 relaxation of a slab in our DFT code, 6 runs (66 to 76 atoms): 97 to 320 s each on 16 vCPUs (Intel Xeon).", "r²SCAN+rVV10 single point of a slab in our DFT code, 6 runs (66 to 76 atoms): 81 to 251 s each on 16 vCPUs (AMD EPYC, Intel Xeon).", "r²SCAN+rVV10 relaxation of a slab in our DFT code (10 atoms): 23 s on 16 vCPUs (Intel Xeon).", "r²SCAN+rVV10 single point of a slab in our DFT code (10 atoms): 34 s on 16 vCPUs (Intel Xeon)."]}